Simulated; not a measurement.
{"formula": "Ti4TaAl5", "space_group": "P4/mmm", "property": "relaxed structure and formation energy", "method": {"name": "r²SCAN", "program": "dft", "known_error": "On alloys and other crystals with few anions or none in our tests, it missed measured formation enthalpies by 0.05 eV per atom and volumes by 1.5% on average. Its competing phases and elements may have used any of our builds. Put on one zero, their energies agreed within 0.13 meV per atom in nine of ten, but about one magnetic run in fifty ended in another state."}, "notes": ["A learned potential took the relaxation's first steps, and DFT finished it. No distortion of lower symmetry was looked for, except any that an order of spins or orbitals brings, so the crystal may be unstable against one.", "The values with spin–orbit coupling rest on a further run, with no atom moved. All the others leave it out.", "The hull is built from a list of measured and predicted phases of these elements, in the same method. Most of those were relaxed by a learned potential and then loosely by DFT, which in a few left the potential's cell as it was.", "In our tests the cohesive energies of 22 transition metals missed by 0.4 eV per atom on average, and a compound carries its elements' errors in proportion.", "The states at the Fermi level are averaged over about 0.1 eV.", "A label such as Ti1 counts that element's sites, in the structure's order.", "The formation energy is relative to ω-Ti (lower in r²SCAN than its usual form), bcc Ta and fcc Al.", "Our list of phases has no other structure of this formula, so none was compared."], "values": {"formation_energy_eV_per_atom": -0.41, "energy_above_hull_meV_per_atom": 16, "cohesive_energy_eV_per_atom": 4.88, "band_gap_eV": 0.0, "states_at_fermi_level_per_eV_per_atom": 0.7, "unenhanced_sommerfeld_coefficient_mJ_per_K2_per_mol_of_atoms": 1.65, "density_g_per_cm3": 5.21, "volume_Å3_per_atom": 16.16, "magnetic_order": "none", "formation_energy_with_spin_orbit_eV_per_atom": -0.411, "band_gap_with_spin_orbit_eV": 0.0, "states_at_fermi_level_with_spin_orbit_per_eV_per_atom": 0.7, "dimensions_of_bonding": 3, "is_polar": false, "nearest_neighbours_Å": {"Al–Al": 2.82, "Ta–Ta": 2.82, "Ti–Ti": 2.82}, "neighbours": {"Ti1": "4 Ti at 2.82 Å and 8 Al (4 at 2.83 and 4 at 2.85 Å) [cuboctahedron]", "Ti2": "4 Ti at 2.82 Å and 8 Al at 2.84 Å [cuboctahedron]", "Ta": "4 Ta at 2.82 Å and 8 Al at 2.88 Å [cuboctahedron]", "Al1": "4 Al at 2.82 Å and 8 Ti at 2.84 Å [cuboctahedron]", "Al2": "4 Al at 2.82 Å, 4 Ti at 2.85 Å and 4 Ta at 2.88 Å [cuboctahedron]", "Al3": "4 Al at 2.82 Å and 8 Ti (4 at 2.83 and 4 at 2.84 Å) [cuboctahedron]"}, "lowest_mixture_of_other_formulas": [{"formula": "TiAl", "space_group": "P4/mmm", "share_of_atoms": 0.7, "formation_energy_eV_per_atom": -0.444, "structure_is_from": "the Materials Project"}, {"formula": "Ta2Al", "space_group": "P4_2/mnm", "share_of_atoms": 0.15, "formation_energy_eV_per_atom": -0.302, "structure_is_from": "the Materials Project"}, {"formula": "TiAl2", "space_group": "I4_1/amd", "share_of_atoms": 0.15, "formation_energy_eV_per_atom": -0.471, "structure_is_from": "the Materials Project"}], "energy_above_that_mixture_meV_per_atom": 16}, "structure": {"cell": {"a": 2.816, "c": 20.383}, "sites": [["Ti", "2g", 0, 0, 0.2024], ["Ti", "2g", 0, 0, 0.4008], ["Ta", "1a", 0, 0, 0], ["Al", "1d", 0.5, 0.5, 0.5], ["Al", "2h", 0.5, 0.5, 0.1021], ["Al", "2h", 0.5, 0.5, 0.3014]], "relaxed_in": "r²SCAN", "before_relaxation": {"source": "a calculated one from the Alexandria database", "space_group": "P4/mmm", "cell": {"a": 2.827, "c": 20.432}, "sites": [["Ti", "2g", 0, 0, 0.2031], ["Ti", "2g", 0, 0, 0.4008], ["Ta", "1a", 0, 0, 0], ["Al", "1d", 0.5, 0.5, 0.5], ["Al", "2h", 0.5, 0.5, 0.1024], ["Al", "2h", 0.5, 0.5, 0.3017]]}}, "notes_on_the_results": {"notes": ["The relaxed crystal is itself among the listed phases, one from Alexandria.", "No lower state came from starting with parallel or opposed spins. The first, coarse run had moments, which died in the relaxation."]}, "run_times": {"relaxation_and_ground_state": ["The learned potential PET-MAD, first guess at the structure, which DFT may not use (10 atoms): 14 s on 4 vCPUs (Intel Xeon).", "r²SCAN single point, 11 runs: from 8 s (10 atoms, 196 k-points, light settings) to 44 s (20 atoms, 98 k-points, spin-polarised, light settings) on 4 vCPUs (AMD EPYC), summing to 4.0 min.", "r²SCAN relaxation, 2 runs (10 atoms, 242 k-points, spin-polarised, 5 steps): 14 to 17 s each on 16 vCPUs (AMD EPYC).", "r²SCAN single point with band energies (10 atoms, 288 k-points, bands at 155 k-points): 9 s on 16 vCPUs (AMD EPYC).", "r²SCAN single point with density of states (10 atoms, 100 k-points, 800-point k-mesh for the density of states): 14 s on 4 vCPUs (AMD EPYC).", "r²SCAN+SOC single point with density of states (10 atoms, 100 k-points, 800-point k-mesh for the density of states): 15 s on 16 vCPUs (AMD EPYC).", "Together these used 32 vCPU-minutes."]}}